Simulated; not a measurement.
{"formula": "Tl8Br4Cl3F", "space_group": "C2/m", "property": "orbital make-up of the electronic states", "method": {"name": "r²SCAN+rVV10, with Löwdin's projections of the states", "program": "our DFT code", "known_error": "In our tests on 61 crystals, our DFT code and VASP agreed within 0.05 eV on a centre and 1 point on a share nine times in ten, but another choice of orbitals often changes a share by 10 to 60% of itself, and typically moves a centre by 0.1 eV, or by 0.3 for an early metal's d and 0.7 for a metal's p."}, "notes": ["Our DFT code projects the states on free atoms' orbitals, made orthogonal by Löwdin's method, and our own script averages over energy, so counts and shares are approximate.", "A shell's centre is the mean energy of the middle 80% of its filled states, over all its element's atoms, and its marks are the means around their 10% and 90% points. Its count includes its share of the bonds, so a formally empty shell has one too.", "What a shell has below the lowest energy that is counted, as in the 2s bands of N, O and F, is left out, so its count can be short.", "Energies are from the valence-band top, and states are counted down to −12 eV, or −17 for Tl 6s. A shell may have gaps between its marks, so its centre is a mean and needn't be a level. Weight in a distant band can pull a mark far out, and the centre too.", "The shares of the highest filled and the lowest empty state are means over any states that are degenerate with them. Those within 0.3 eV can differ, since a flatter band nearby can outweigh that state.", "The rest of the states lies in shells that aren't named, such as most elements' outer s, or in no orbital, as between the atoms.", "These states are calculated without spin–orbit coupling, which would split Br 4p and Tl 6p.", "The remaining notes are on the crystal's structure and ground state.", "Without spin–orbit coupling, the gap in r²SCAN+rVV10 of a halide of Tl or Pb is typically about 10% too narrow.", "With spin–orbit coupling a gap in r²SCAN+rVV10 is usually too narrow, so it needn't be nearer the real one than the gap without."], "structure": {"cell": {"a": 15.462, "b": 9.032, "c": 9.012, "beta": 124.47}, "sites": [["Tl", "4i", 0.2553, 0, 0.2468], ["Tl", "4i", 0.2449, 0, 0.7548], ["Tl", "8j", 0.0043, 0.277, 0.7195], ["Br", "2a", 0, 0, 0], ["Br", "2b", 0, 0.5, 0], ["Br", "4f", 0.25, 0.25, 0.5], ["Cl", "2c", 0, 0, 0.5], ["Cl", "4e", 0.25, 0.25, 0], ["F", "2d", 0, 0.5, 0.5]], "relaxed_in": "r²SCAN+rVV10", "starting_structure": "a calculated one from the Alexandria database"}, "values": {"filled_shells": {"Tl 6s": {"electrons_per_atom": 1.9, "centre_eV": -3.97, "lower_mark_eV": -5.5, "upper_mark_eV": -0.9}, "Tl 6p": {"electrons_per_atom": 0.6, "centre_eV": -2.96, "lower_mark_eV": -5.1, "upper_mark_eV": -1.4}, "Br 4p": {"electrons_per_atom": 5.4, "centre_eV": -2.12, "lower_mark_eV": -4.1, "upper_mark_eV": -1.0}, "Cl 3p": {"electrons_per_atom": 5.4, "centre_eV": -2.69, "lower_mark_eV": -4.6, "upper_mark_eV": -1.2}, "F 2p": {"electrons_per_atom": 5.6, "centre_eV": -2.99, "lower_mark_eV": -4.4, "upper_mark_eV": -1.9}}, "shares_within_0.3_eV_of_the_valence_band_top_percent": {"Tl 6s": 39, "Br 4p": 32, "Cl 3p": 26, "Tl 6p": 3, "the rest": 1}, "shares_within_0.3_eV_of_the_conduction_band_bottom_percent": {"Tl 6p": 83, "Tl 6s": 3, "Br 4p": 1, "the rest": 12}, "shares_of_the_highest_filled_state_percent": {"Tl 6s": 40, "Br 4p": 31, "Cl 3p": 28}, "shares_of_the_lowest_empty_state_percent": {"Tl 6p": 85, "Tl 6s": 3, "the rest": 12}}, "ground_state": {"method": "r²SCAN+rVV10", "program": "our DFT code", "energy_above_hull_meV_per_atom": 59, "magnetic_order": "none"}, "run_times": {"this_property": ["Our DFT code, r²SCAN+rVV10 single point with density of states (16 atoms, 4×4×4 k-mesh, 8×8×8 k-mesh for the density of states): 67 s on 16 vCPUs (Intel Xeon)."]}}